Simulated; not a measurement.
{"material": "amorphous Al₅₅Y₃₁Si₁₄ oxide", "family": "silicate glasses and oxynitrides", "design": {"base": "Al", "second": "Y", "second_percent": 31, "third": "Si", "third_percent": 14, "fourth": null, "fourth_percent": 0, "nitrogen": 0}, "nominal_atomic_percent": {"Al": 21.4, "O": 61.09, "Si": 5.45, "Y": 12.06}, "method": "One cell of this glass, which learned potentials quenched from the melt and DFT then relaxed. One cell's values scatter about the glass's. Springs kept the hot anions from pairing. So fast a quench leaves more disorder than a real glass has, and the composition may really crystallise or unmix. VASP then calculated the cells in r²SCAN+rVV10 at one k-point, without spin. A cell counts as relaxed if no force is over 0.15 eV/Å. A learned potential proposes how the ions follow a strain or a field, and directions in which it slides are pinned. That can leave one cell's modulus a fifth too high. The moduli are Voigt's averages, an upper bound. Neighbours are counted within 1.32 times the cation's usual distance to its three nearest anions, and their means are over the cations. The mean bond length averages each kind of bond's median. The formation energy is from the elements' crystals and molecules, whose runs had their own cutoff and k-meshes, with no correction. The electrons' responses are plain r²SCAN's. The spectrum is of independent electrons on a finer mesh, with the empty bands raised by HSE06's shift. Tauc's line is fitted where α is 30,000 to 200,000 per cm, and no gap is given where it ends well below the cells' lowest transitions. The index is at 633 nm, from ε∞ in a finite field, with that spectrum's dispersion.", "check_against_measurements": {"summary": "Against measurements on dense films and bulk glasses of oxides and oxynitrides, this method's mean error, and its root-mean-square error in a change, were: density 1% low and 5% (45 cases); Young's modulus 18% low and 21% (29 cases); index 1% high and 3% (34 cases); dielectric constant κ 3% low and 37% (76 cases); Tauc gap 13% low and 23% (31 cases, and 1 with no value). Over amorphous materials of all sorts, they were 1% high and 2% for 50 bond lengths, and 1% high and 13% for 53 coordination numbers. No formation energy or thermal conductivity was compared.", "properties": {"density": {"bar": "met", "least_change_taken_as_resolved": "12%"}, "Young's modulus": {"bar": "missed, with an error in a change of 21% (23% among films), against a bar of 11% and 64% for predicting no change", "least_change_taken_as_resolved": "26%"}, "refractive index": {"bar": "missed, with an error in a change of 4.1% among films, against a bar of 3.5% and 19% for predicting no change", "least_change_taken_as_resolved": "7%"}, "dielectric constant κ": {"bar": "missed, with an error in a change of 37% (45% among films), against a bar of 15% and 90% for predicting no change", "least_change_taken_as_resolved": "45%"}, "Tauc gap": {"bar": "missed, with an error in a change of 23%, against a bar of 9% and 39% for predicting no change", "least_change_taken_as_resolved": "26%"}, "mean bond length": {"bar": "missed, with an error in a change of 2.7% among films, against a bar of 2% and 22% for predicting no change", "least_change_taken_as_resolved": "4%"}, "mean coordination number": {"bar": "missed, with an error in a change of 13% (15% among films), against a bar of 10% and 69% for predicting no change", "least_change_taken_as_resolved": "17%"}}}, "atoms_in_the_cell": {"Al": 22, "O": 63, "Si": 6, "Y": 12}, "density_g_per_cm3": 3.774, "youngs_modulus_gpa": 115.549, "mean_coordination": 5.05, "mean_bond_length_angstrom": 1.976, "formation_energy_ev_per_atom": -3.403, "static_dielectric_constant": 10.749, "refractive_index": 1.753, "tauc_gap_ev": 6.021, "bulk_modulus_gpa": 106.907, "shear_modulus_gpa": 43.773, "electronic_dielectric_constant": 3.018, "hse06_gap_between_levels_at_gamma_ev": 5.662, "failures": [], "structure_from_the_learned_potential": {"cubic_cell_side_angstrom": 10.786, "positions_angstrom": {"Al": [[3.548, 2.655, 7.974], [2.267, 6.731, 1.1], [0.827, 3.955, 2.052], [4.446, 2.044, 3.966], [0.454, 0.951, 7.248], [2.153, 6.736, 5.44], [4.225, 4.671, 5.776], [6.809, 7.335, 2.44], [4.012, 4.949, 10.003], [8.698, 2.849, 2.256], [6.886, 4.835, 0.421], [5.872, 9.886, 0.578], [1.828, 6.378, 8.768], [1.128, 3.358, 9.4], [4.137, 10.334, 8.875], [9.087, 5.939, 2.651], [1.765, 8.721, 7.356], [6.178, 4.954, 8.039], [0.21, 1.457, 0.95], [4.433, 7.307, 7.52], [5.758, 7.203, 4.918], [6.839, 1.718, 0.299]], "O": [[6.201, 10.184, 6.798], [9.563, 1.136, 7.738], [5.558, 8.409, 3.372], [4.092, 2.656, 2.377], [9.655, 6.673, 10.076], [10.438, 6.657, 1.873], [5.683, 0.809, 4.252], [7.236, 5.435, 9.578], [1.071, 2.956, 0.484], [1.507, 2.2, 8.049], [8.377, 8.932, 7.845], [5.046, 3.604, 4.611], [4.186, 0.942, 7.705], [10.218, 4.048, 6.284], [1.152, 2.727, 3.242], [10.01, 3.191, 9.398], [9.55, 8.92, 0.395], [9.818, 4.208, 2.199], [9.557, 1.385, 1.895], [8.387, 7.783, 3.17], [9.811, 6.668, 6.532], [0.855, 5.634, 4.864], [2.094, 5.169, 1.908], [10.485, 9.606, 3.594], [3.534, 8.986, 7.868], [3.563, 7.416, 2.055], [10.419, 0.797, 10.191], [7.444, 3.228, 1.013], [7.886, 1.606, 9.65], [7.211, 1.971, 6.014], [6.124, 7.777, 8.044], [4.387, 9.953, 1.492], [7.217, 7.997, 5.645], [1.149, 7.951, 0.531], [1.053, 10.239, 7.81], [5.608, 5.652, 6.281], [1.446, 0.359, 1.418], [3.082, 3.7, 6.612], [7.648, 5.917, 1.566], [6.69, 8.33, 0.905], [5.703, 9.978, 9.622], [7.75, 2.464, 3.676], [7.048, 0.256, 1.226], [2.71, 6.587, 7.202], [3.395, 5.741, 4.642], [1.069, 7.923, 8.749], [7.7, 4.504, 7.26], [2.773, 6.18, 10.273], [2.904, 10.762, 9.988], [5.33, 3.332, 7.995], [0.518, 1.125, 5.541], [6.12, 6.016, 3.616], [4.713, 5.823, 8.663], [8.983, 5.411, 4.367], [8.146, 10.614, 4.421], [4.485, 7.98, 5.818], [3.131, 1.3, 4.83], [3.172, 9.547, 3.755], [5.27, 1.736, 10.414], [5.113, 4.883, 0.596], [0.878, 4.964, 8.754], [1.401, 8.325, 5.69], [3.088, 3.423, 9.619]], "Si": [[9.441, 1.684, 9.218], [4.117, 8.847, 2.659], [10.348, 7.493, 0.52], [7.264, 1.146, 4.617], [6.975, 8.783, 7.068], [10.166, 5.467, 5.522]], "Y": [[9.422, 8.625, 5.195], [4.278, 10.255, 5.649], [8.776, 9.953, 2.295], [7.236, 4.153, 5.221], [4.243, 4.892, 2.733], [7.73, 7.85, 9.748], [9.452, 5.13, 8.371], [3.355, 1.61, 0.601], [1.313, 3.118, 5.382], [6.429, 1.37, 7.961], [1.008, 9.803, 10.054], [1.362, 0.198, 3.697]]}}, "structure_relaxed_by_dft": {"cubic_cell_side_angstrom": 10.767, "positions_angstrom": {"Al": [[3.521, 2.646, 7.961], [2.266, 6.722, 1.099], [0.831, 3.956, 2.039], [4.443, 2.043, 3.954], [0.452, 0.948, 7.234], [2.146, 6.732, 5.418], [4.217, 4.658, 5.776], [6.8, 7.325, 2.438], [4.002, 4.937, 9.984], [8.685, 2.846, 2.253], [6.877, 4.83, 0.418], [5.86, 9.868, 0.575], [1.818, 6.365, 8.75], [1.122, 3.351, 9.389], [4.134, 10.308, 8.857], [9.076, 5.936, 2.648], [1.756, 8.699, 7.343], [6.163, 4.955, 8.027], [0.214, 1.451, 0.962], [4.424, 7.295, 7.504], [5.757, 7.183, 4.921], [6.819, 1.718, 0.301]], "O": [[6.186, 10.173, 6.787], [9.546, 1.133, 7.726], [5.561, 8.404, 3.371], [4.091, 2.657, 2.368], [9.63, 6.649, 10.072], [10.441, 6.646, 1.881], [5.673, 0.8, 4.235], [7.213, 5.435, 9.556], [1.063, 2.951, 0.479], [1.507, 2.189, 8.043], [8.372, 8.925, 7.836], [5.037, 3.593, 4.611], [4.17, 0.939, 7.692], [10.203, 4.028, 6.264], [1.146, 2.716, 3.22], [9.986, 3.186, 9.386], [9.532, 8.907, 0.394], [9.802, 4.206, 2.191], [9.542, 1.378, 1.904], [8.386, 7.764, 3.16], [9.793, 6.65, 6.523], [0.846, 5.641, 4.834], [2.104, 5.158, 1.9], [10.473, 9.576, 3.576], [3.528, 8.956, 7.865], [3.57, 7.402, 2.048], [10.399, 0.793, 10.185], [7.436, 3.224, 1.008], [7.865, 1.592, 9.64], [7.195, 1.961, 6.008], [6.116, 7.758, 8.024], [4.382, 9.943, 1.491], [7.213, 7.985, 5.636], [1.156, 7.949, 0.529], [1.064, 10.223, 7.794], [5.598, 5.654, 6.267], [1.45, 0.348, 1.42], [3.062, 3.696, 6.601], [7.638, 5.908, 1.563], [6.667, 8.311, 0.906], [5.703, 9.954, 9.6], [7.733, 2.456, 3.666], [7.029, 0.257, 1.227], [2.691, 6.583, 7.18], [3.386, 5.722, 4.636], [1.049, 7.902, 8.728], [7.683, 4.484, 7.254], [2.761, 6.168, 10.255], [2.906, 10.74, 9.973], [5.305, 3.338, 7.969], [0.512, 1.112, 5.525], [6.107, 6.01, 3.606], [4.688, 5.818, 8.639], [8.958, 5.394, 4.357], [8.138, 10.587, 4.418], [4.474, 7.967, 5.802], [3.126, 1.304, 4.822], [3.167, 9.526, 3.753], [5.258, 1.747, 10.382], [5.107, 4.878, 0.591], [0.872, 4.952, 8.738], [1.393, 8.323, 5.672], [3.073, 3.421, 9.603]], "Si": [[9.421, 1.676, 9.21], [4.119, 8.832, 2.656], [10.334, 7.481, 0.523], [7.252, 1.139, 4.608], [6.968, 8.774, 7.057], [10.147, 5.451, 5.506]], "Y": [[9.424, 8.615, 5.189], [4.268, 10.243, 5.635], [8.758, 9.934, 2.295], [7.229, 4.134, 5.219], [4.245, 4.893, 2.726], [7.714, 7.846, 9.736], [9.431, 5.123, 8.36], [3.35, 1.602, 0.602], [1.314, 3.096, 5.357], [6.41, 1.382, 7.952], [1.006, 9.789, 10.036], [1.364, 0.183, 3.687]]}}, "run_times": ["melt and quench on the learned potential PET-MAD-S 1.6 (with VASP's single points, to correct its pressure), 6 runs (98 to 103 atoms): 3,946 to 10,079 s each on 4 vCPUs (AMD EPYC, Intel Xeon).", "r²SCAN+rVV10 relaxation in VASP, 6 runs (98 to 103 atoms): 182 to 971 s each on 16 vCPUs (AMD EPYC, Intel Xeon).", "r²SCAN response to a field in VASP, 4 runs (98 to 103 atoms): 651 to 2,184 s each on 16 vCPUs (AMD EPYC, Intel Xeon).", "r²SCAN+rVV10 force constants in VASP, 4 runs (98 to 103 atoms): 382 to 686 s each on 16 vCPUs (AMD EPYC, Intel Xeon).", "r²SCAN+rVV10 elastic constants in VASP, 6 runs (98 to 103 atoms): 591 to 958 s each on 16 vCPUs (AMD EPYC, Intel Xeon).", "HSE06 levels in VASP, 4 runs (98 to 103 atoms): 174 to 217 s each on 16 vCPUs (AMD EPYC, Intel Xeon).", "r²SCAN optical spectrum in VASP, 4 runs (98 to 103 atoms): 581 to 638 s each on 16 vCPUs (AMD EPYC, Intel Xeon)."]}